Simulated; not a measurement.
{"formula": "Sn2P2Se6", "space_group": "Pc", "property": "large polarons", "method": {"name": "r²SCAN+rVV10, by Fröhlich's model and Feynman's solution of it, from the band masses, the Born charges and the vibrations at Γ, with the response to a field in r²SCAN", "program": "dft", "known_error": "In our tests on six simple semiconductors and halides, the electrons' coupling lay within 20% of the value that follows from measurements in five (listed by Devreese, arXiv:cond-mat/0004497) and was half of it in CuCl (whose measured phonon we took from memory), and holes, edges of d or f bands and compounds of Pb, Bi or Po weren't tested."}, "notes": ["Spin–orbit coupling is left out. Where an edge is made of the levels of Sn or Se, other than s levels, it can change that carrier's mass severalfold, and the other values change with the mass.", "Masses are in electron masses, at the polar phonons' energy from each band edge, and α is the Fröhlich coupling. The model leaves out short-range forces, which can trap a carrier whatever its α.", "Here k is in the reciprocal vectors of the cell that is given.", "The remaining notes are on the crystal's structure and ground state.", "The gap in r²SCAN+rVV10 is typically 20 to 30% too narrow, by our tests."], "structure": {"cell": {"a": 6.867, "b": 7.735, "c": 11.946, "beta": 124.34}, "sites": [["Sn", "2a", 0, 0.119, 0], ["Sn", "2a", 0.4584, 0.3644, 0.5079], ["P", "2a", 0.0752, 0.3597, 0.6459], ["P", "2a", 0.3231, 0.1463, 0.7748], ["Se", "2a", 0.094, 0.0602, 0.2617], ["Se", "2a", 0.3137, 0.4429, 0.1558], ["Se", "2a", 0.481, 0.0552, 0.6674], ["Se", "2a", 0.5696, 0.2519, 0.9772], ["Se", "2a", 0.8276, 0.2421, 0.4472], ["Se", "2a", 0.9042, 0.4529, 0.7437]], "relaxed_in": "r²SCAN+rVV10", "starting_structure": "a calculated one from the Materials Project"}, "values": {"electron_frohlich_coupling": 1.8, "electron_polaron_binding_meV": 28, "electron_polaron_mass_m_e": 0.87, "hole_frohlich_coupling": 2.06, "hole_polaron_binding_meV": 32, "hole_polaron_mass_m_e": 1.2, "mean_longitudinal_polar_phonon_meV": 15}, "ground_state": {"method": "r²SCAN+rVV10", "program": "dft", "energy_above_hull_meV_per_atom": 10, "magnetic_order": "none"}, "notes_on_the_results": {"notes": ["ε∞ is 9.35 and ε₀ is 28.6, and 1/ε∞ − 1/ε₀, as a mean over directions, is 0.0711. The longitudinal polar modes that screen most lie between 9 and 22 meV.", "Electrons, at a point near k = (0.5, 0.25, 0): the conductivity mass is 0.58, and α uses ⟨√m⟩² = 0.67. Summed over the polar modes, α is 1.80, and with a mean phonon of 15 meV the length √(ħ/2mω) is 19.2 Å. The polaron is bound by 28.2 meV, and its mass is 0.87. With the band's anisotropy, the coupling is taken to add to the polaron's mass as α = 2.10 would in a round band. By direction and band, the masses run from about 0.31 to 1.8 or more, so one mass stands for them only roughly. At 0.26 Å⁻¹ from this edge the band is still within 0.05 eV of it, where even the heaviest fitted mass would put it 0.14 eV away. So the band is flatter along that way than the model takes it to be, or has another valley there, and these carriers' values are rough. Another valley at a point near k = (0, 0.22, 0), 0.15 eV further from the gap, is left out.", "Holes, at a point near k = (0, 0.33, 0): the conductivity mass is 0.68, and α uses ⟨√m⟩² = 0.86. Summed over the polar modes, α is 2.06, and with a mean phonon of 15 meV the length √(ħ/2mω) is 17.1 Å. The polaron is bound by 32.4 meV, and its mass is 1.2. With the band's anisotropy, the coupling is taken to add to the polaron's mass as α = 2.67 would in a round band. By direction and band, the masses run from about 0.33 to 4.8 or more, so one mass stands for them only roughly. Another valley at a point near k = (0.48, 0, −0.72), 0.07 eV further from the gap, is left out."]}, "run_times": {"this_property": ["r²SCAN+rVV10 finite-difference Γ-point phonons with their ground state (20 atoms, 36 k-points): 9.1 min on 16 vCPUs (AMD EPYC).", "r²SCAN DFPT permittivity and Born charges with their ground state (20 atoms, 36 k-points, further k-points of its own for the field's response): 2.3 min on 16 vCPUs (Intel Xeon).", "r²SCAN+rVV10 single point with band energies, 6 runs (20 atoms, 24 k-points): from 6 s (bands at 10 k-points) to 2.2 min (bands at 196 k-points) on 16 vCPUs, summing to 4.1 min.", "r²SCAN+rVV10 single point with band energies, 2 runs (20 atoms, 24 k-points, bands at 1 k-point): 29 to 33 s each on 4 vCPUs (Intel Xeon).", "Together these used 4.2 vCPU-hours."]}}